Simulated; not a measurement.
{"title": "On α-AlF₃(11-20), one Al atom takes 2 C₂H₅ in exchange for the surface's halide", "sort": "ligand exchange", "process": "A model of a step in thermal atomic layer etching. Materials and reagents are varied systematically, so this pair needn't be a known or workable etch.", "surface": "α-AlF₃(11-20). The reacting atom is one of the top Al atoms, chosen for its low coordination. It starts with 5 F as neighbours, of which 1 F is terminal.", "notation": "Each energy is that of its equation's right side less the left, so it's negative where energy is released. What isn't in square brackets is a gas.", "series": [{"series": "On fluorides and fluorinated surfaces, a metal atom takes 2 C₂H₅ in exchange for the surface's halide", "what_changes": "the surface", "here": "α-AlF₃(11-20)"}, {"series": "On surfaces of AlF₃, a metal atom takes 2 C₂H₅ in exchange for the surface's halide", "what_changes": "the face or the site", "here": "α-AlF₃(11-20)"}, {"series": "On α-AlF₃(11-20), one Al atom takes 2 of an anionic ligand in exchange for the surface's halide", "what_changes": "the ligand", "here": "C₂H₅"}, {"series": "On α-AlF₃(11-20), one Al atom takes one C₂H₅ after another", "what_changes": "their number", "here": 2}], "method": {"slab": "The slab was cut from the crystal, at r²SCAN+rVV10's lattice, as a stoichiometric and nonpolar one whose ending the learned potential PET-MAD chose. Both its sides were relaxed in r²SCAN+rVV10 before its lowest atoms were held. For this record DFT relaxed all but the 20 held atoms of the slab's 128 (Al₃₂F₉₆), in a periodic cell of 11.85 by 12.49 Å at 69° (1.39 nm²) that is 30 Å high.", "dft": "Plane-wave PAW DFT in our DFT code, with a cutoff of 570 eV (around which the plane waves fade out), the Γ point alone, Gaussian smearing of 0.02 eV and a dipole correction. Each gas is one molecule in a box, at the same cutoff. Structures were converged on r²SCAN+rVV10's own forces, to 0.03 eV/Å unless a doubt says otherwise, by our optimiser, in which a learned potential only chooses the next point. Each energy is then a single point with a search for lower electronic states, magnetic ones included. The values in HSE06-D3(BJ), rev-vdW-DF2, RPBE and ωB97M-V are such single points on r²SCAN+rVV10's structures, and not those methods' own minima or saddles. RPBE has no dispersion term, so can put a state that dispersion binds, as it does a large adsorbed molecule, far too high.", "search": "Each changed surface was searched with the potential PET-MAD-S 1.6, learned from r²SCAN without spin, with D3(BJ) added, in 144 to 480 relaxations from random starts, short hot dynamics, ligands placed anew and hops of anions. Only forms in which every ligand is whole and bonded to the reacting atom, and no other metal atom has moved by over 1.6 Å, were counted. Those counts include a deeper search, from new starts and with more moves of anions, for the surface with 2 C₂H₅ on its Al atom and 2 F fewer and the surface without its Al atom and 3 F. The vacancy was also searched without the limit on moves. Molecules' shapes and spins were searched with the learned potential OrbMol-v2. DFT relaxed the lowest one or few of each, and its own lowest is given. A lower form may exist.", "crystal": "The bulk crystal is AlF₃ in the space group R-3c, relaxed in r²SCAN+rVV10, with a 5×5×5 mesh of k-points."}, "known_errors": ["This sort missed our check against the temperatures at which chlorosilanes and TiCl₄ begin to etch fluoride powders, which tests only an order. Over 17 cases, the energy of an atom's whole removal from one flat face in r²SCAN+rVV10 put 28 of 38 like pairs (74%) in the measured order, where the mark was 75% and chance gives 50%. Those cases rest on seven slabs, and no other ligand or sort of surface was tested.", "A search with twice the effort and another seed led DFT to a form of one of the changed surfaces over 0.1 eV lower in 11 of 46 repeated cases (by up to 1.33 eV). Those repeats were made without any deeper search. On halides, slabs with 1.5 to 2.1 times the atoms changed 12 cases' energies by 0.076 eV on average (2.1% of their mean size), and by at most 0.22. VASP, on the same structures and where it found the same total moments, changed 26 cases' energies by 0.035 eV on average (1.3% of their mean size), and by at most 0.18. A finer k-mesh changed 24 cases' energies by 0.007 eV on average (0.2% of their mean size), and by at most 0.08.", "With two or more ligands on the atom, one search alone can miss a far lower form. ", "Molecules and crystals passed our check of the changes between like cases, against measured or tabulated enthalpies, which include the vibrations that these energies lack. r²SCAN+rVV10's mean errors, with their shares of the enthalpies' mean size, were 0.17 eV (5%) for 19 sublimations of halides, 0.10 eV (9%) for 13 gaseous dimers and adducts, 0.31 eV (33%) for 9 gas reactions that each exchange two to four F for Cl (half of it from InF₃ alone) and 0.33 eV (35%) for 4 reactions that form gaseous acetylacetonates. In the first two groups its values mostly lie above the enthalpies. On r²SCAN+rVV10's structures the four shares were 4, 8, 50 and 52% in HSE06-D3(BJ); 11, 10, 39 and 46% in rev-vdW-DF2; 43, 42, 41 and 53% in RPBE; 4, 5, 35 and 24% in ωB97M-V.", "Energies are electronic ones, extrapolated to no smearing, with no zero-point, thermal or entropy terms and no spin–orbit coupling. They hold for this slab and coverage, and the slab's size wasn't varied for this case.", "These are differences between minima. No barrier was calculated, nor any decomposition of the ligands, and each gas is the one written molecule, though some would condense or form larger ones."], "values": [{"quantity": "energy to take up the last ligand from its acid", "definition": "[the surface with 1 C₂H₅ on its Al atom and 1 F fewer] + C₂H₆ → [the surface with 2 C₂H₅ on its Al atom and 2 F fewer] + HF", "eV": {"r²SCAN+rVV10": 3.47, "HSE06-D3(BJ)": 3.31, "rev-vdW-DF2": 3.28, "RPBE": 3.49, "ωB97M-V": 3.35}, "agreement": "The 4 methods with dispersion agree on the sign, and span 0.19 eV, or 5% of r²SCAN+rVV10's value. RPBE, without dispersion, has the same sign as r²SCAN+rVV10."}, {"quantity": "energy for the atom to leave with its ligands", "definition": "[the surface with 2 C₂H₅ on its Al atom and 2 F fewer] → [the surface without its Al atom and 3 F] + AlF(C₂H₅)₂", "eV": {"r²SCAN+rVV10": 2.93, "HSE06-D3(BJ)": 2.61, "rev-vdW-DF2": 2.29, "RPBE": 0.49, "ωB97M-V": 2.8}, "agreement": "The 4 methods with dispersion agree on the sign, and span 0.64 eV, or 22% of r²SCAN+rVV10's value. RPBE, without dispersion, has the same sign as r²SCAN+rVV10."}, {"quantity": "energy for the atom to leave as its plain halide", "definition": "[the starting surface] → [the surface without its Al atom and 3 F] + AlF₃", "eV": {"r²SCAN+rVV10": 4.28, "HSE06-D3(BJ)": 3.91, "rev-vdW-DF2": 3.52, "RPBE": 2.24, "ωB97M-V": 4.06}, "agreement": "The 4 methods with dispersion agree on the sign, and span 0.76 eV, or 18% of r²SCAN+rVV10's value. RPBE, without dispersion, has the same sign as r²SCAN+rVV10."}, {"quantity": "energy of the whole removal from this site", "definition": "[the starting surface] + 2 C₂H₆ → [the surface without its Al atom and 3 F] + AlF(C₂H₅)₂ + 2 HF", "eV": {"r²SCAN+rVV10": 8.29, "HSE06-D3(BJ)": 7.65, "rev-vdW-DF2": 7.33, "RPBE": 6.03, "ωB97M-V": 7.93}, "agreement": "The 4 methods with dispersion agree on the sign, and span 0.96 eV, or 12% of r²SCAN+rVV10's value. RPBE, without dispersion, has the same sign as r²SCAN+rVV10."}, {"quantity": "energy of the vacancy's healing", "definition": "[the surface without its Al atom and 3 F] → [the surface without its Al atom and 3 F, with its other metal atoms free to change sites]", "eV": {"HSE06-D3(BJ)": -0.85, "rev-vdW-DF2": -0.84, "RPBE": -0.67, "ωB97M-V": -0.92}}, {"quantity": "energy of the whole removal from the bulk crystal", "definition": "[one Al atom's share of the bulk crystal] + 2 C₂H₆ → AlF(C₂H₅)₂ + 2 HF", "eV": {"r²SCAN+rVV10": 7.44, "HSE06-D3(BJ)": 6.88, "rev-vdW-DF2": 6.64, "RPBE": 5.61, "ωB97M-V": 7.13}, "agreement": "The 4 methods with dispersion agree on the sign, and span 0.80 eV, or 11% of r²SCAN+rVV10's value. RPBE, without dispersion, has the same sign as r²SCAN+rVV10."}, {"quantity": "dimerisation energy of the product", "definition": "2 AlF(C₂H₅)₂ → (AlF(C₂H₅)₂)₂", "eV": {"r²SCAN+rVV10": -2.04, "HSE06-D3(BJ)": -1.92, "rev-vdW-DF2": -1.75, "RPBE": -1.28, "ωB97M-V": -1.96}, "agreement": "The 4 methods with dispersion agree on the sign, and span 0.29 eV, or 14% of r²SCAN+rVV10's value. RPBE, without dispersion, has the same sign as r²SCAN+rVV10."}, {"quantity": "energy to take up the last ligand from another reagent", "definition": "[the surface with 1 C₂H₅ on its Al atom and 1 F fewer] + Zn(C₂H₅)₂ → [the surface with 2 C₂H₅ on its Al atom and 2 F fewer] + ZnF(C₂H₅)", "eV": {"r²SCAN+rVV10": 2.15, "HSE06-D3(BJ)": 2.09, "rev-vdW-DF2": 2.01, "RPBE": 2.21, "ωB97M-V": 2.08}, "agreement": "The 4 methods with dispersion agree on the sign, and span 0.14 eV, or 7% of r²SCAN+rVV10's value. RPBE, without dispersion, has the same sign as r²SCAN+rVV10."}, {"quantity": "energy of the whole removal from this site by that reagent", "definition": "[the starting surface] + 2 Zn(C₂H₅)₂ → [the surface without its Al atom and 3 F] + AlF(C₂H₅)₂ + 2 ZnF(C₂H₅)", "eV": {"r²SCAN+rVV10": 5.65, "HSE06-D3(BJ)": 5.22, "rev-vdW-DF2": 4.8, "RPBE": 3.47, "ωB97M-V": 5.41}, "agreement": "The 4 methods with dispersion agree on the sign, and span 0.85 eV, or 15% of r²SCAN+rVV10's value. RPBE, without dispersion, has the same sign as r²SCAN+rVV10."}], "notes": ["In the search for the surface with 2 C₂H₅ on its Al atom and 2 F fewer, the learned potential met a form 1.14 eV below its own lowest, in which a ligand was no longer bonded to the reacting atom, and which DFT didn't calculate. That form was passed over, so the state may be metastable.", "The energies of leaving and removal are to the vacancy at the atom's own site. Adding the energy of healing gives them once its neighbours have moved."], "states": {"about": "All of these are r²SCAN+rVV10's, unless a key names another method. An atom's number is its place in the cell, and a bonded neighbour is any atom within about 1.3 times the sum of the covalent radii. A slab's gap and edges are those of the whole thin slab at its k-points, surface states and underside included, so they aren't the material's own. Where a molecule has no bound empty level, its LUMO is a state of its box. The dipole is the whole cell's, and is positive where its positive end is on top. Numbers differ from state to state. Positions are those of the reacting atom, its ligands and their bonded neighbours, or of the atoms around a vacancy, with the vacuum along +z.", "each": [{"state": "the starting surface", "formula": "Al₃₂F₉₆", "bonded_neighbours_Å": {"Al32": "F117 1.64, F90 1.76, F87 1.79, F86 1.81, F102 1.83"}, "bonds_that_tie_it_to_the_surface_Å": {"Al32": [1.76, 1.79, 1.81, 1.83]}, "bader_charges_e": {"Al32": 2.65}, "gap_eV": {"r²SCAN+rVV10": 7.12, "HSE06-D3(BJ)": 8.54}, "band_edges_from_the_vacuum_eV": {"r²SCAN+rVV10": {"highest_filled": -10.54, "lowest_empty": -3.43}, "HSE06-D3(BJ)": {"highest_filled": -11.74, "lowest_empty": -3.2}}, "dipole_e_Å": 0.0, "positions_Å": "Al32 2.21 5.83 14.37; F86 1.20 7.26 14.83; F87 0.74 5.15 13.60; F90 2.78 6.72 12.96; F102 3.07 4.34 13.75; F117 3.17 5.92 15.69"}, {"state": "the surface with 1 C₂H₅ on its Al atom and 1 F fewer", "formula": "Al₃₂C₂H₅F₉₅", "other_starts_relaxed_by_dft_lie_higher_by_eV": [0.01, 0.02, 0.28], "bonded_neighbours_Å": {"Al32": "F90 1.79, F87 1.82, F86 1.84, F102 1.88, C128 1.94"}, "bonds_that_tie_it_to_the_surface_Å": {"Al32": [1.79, 1.82, 1.84, 1.88]}, "ligands'_bonds_to_metal_atoms_Å": ["C₂H₅: C128–Al32 1.94"], "rise_from_its_starting_place_Å": 0.07, "bader_charges_e": {"Al32": 2.55, "C128": -0.71, "sum over the ligands": -0.7}, "gap_eV": {"r²SCAN+rVV10": 4.7, "HSE06-D3(BJ)": 5.62}, "dipole_e_Å": 0.28}, {"state": "the surface with 2 C₂H₅ on its Al atom and 2 F fewer", "formula": "Al₃₂C₄H₁₀F₉₄", "other_starts_relaxed_by_dft_lie_higher_by_eV": [0.06, 0.06, 0.2], "bonded_neighbours_Å": {"Al32": "F107 1.82, F87 1.84, C134 1.95, C127 1.97"}, "bonds_that_tie_it_to_the_surface_Å": {"Al32": [1.82, 1.84]}, "ligands'_bonds_to_metal_atoms_Å": ["C₂H₅: C127–Al32 1.97", "C₂H₅: C134–Al32 1.95"], "rise_from_its_starting_place_Å": 0.62, "bader_charges_e": {"Al32": 2.46, "C127": -0.65, "C134": -0.68, "sum over the ligands": -1.46}, "gap_eV": {"r²SCAN+rVV10": 4.19, "HSE06-D3(BJ)": 5.05}, "band_edges_from_the_vacuum_eV": {"r²SCAN+rVV10": {"highest_filled": -7.07, "lowest_empty": -2.88}, "HSE06-D3(BJ)": {"highest_filled": -7.68, "lowest_empty": -2.63}}, "dipole_e_Å": 0.5, "positions_Å": "Al32 1.77 5.04 14.99; F87 0.71 5.31 13.51; F107 3.00 4.24 13.91; C127 0.48 3.79 15.79; C128 0.56 3.43 17.27; H129 0.51 2.87 15.17; H130 -0.49 4.30 15.60; H131 1.51 2.93 17.49; H132 -0.26 2.78 17.59; H133 0.52 4.33 17.89; C134 2.67 6.52 15.89; C135 4.19 6.29 16.05; H136 2.22 6.69 16.87; H137 2.52 7.45 15.34; H138 4.66 6.04 15.10; H139 4.41 5.47 16.73; H140 4.70 7.17 16.46"}, {"state": "C₂H₆", "formula": "C₂H₆", "bonded_neighbours_Å": {"H1": "C2 1.09"}, "bader_charges_e": {"H1": -0.02, "C2": 0.06}}, {"state": "HF", "formula": "HF", "bonded_neighbours_Å": {"H1": "F2 0.92"}, "bader_charges_e": {"H1": 0.72, "F2": -0.72}}, {"state": "the surface without its Al atom and 3 F", "formula": "Al₃₁F₉₃", "other_starts_relaxed_by_dft_lie_higher_by_eV": [0.06, 0.1, 0.26, 0.53], "bonded_neighbours_Å": {"F113": "Al21 1.68", "F85": "Al16 1.67", "Al21": "F113 1.68, F88 1.82, F90 1.83, F87 1.83, F101 1.85, F89 1.87", "Al30": "F112 1.61, F73 1.71, F83 1.71, F108 1.75", "Al24": "F116 1.61, F106 1.71, F98 1.71, F104 1.71"}, "gap_eV": {"r²SCAN+rVV10": 6.67, "HSE06-D3(BJ)": 8.06}, "dipole_e_Å": 0.44, "positions_Å": "Al21 15.94 7.26 12.10; Al24 15.96 2.72 14.42; Al30 12.26 8.63 14.19; F85 12.39 5.20 13.55; F113 14.55 6.82 12.94"}, {"state": "AlF(C₂H₅)₂", "formula": "AlC₄H₁₀F", "bonded_neighbours_Å": {"Al1": "F2 1.66, C3 1.95, C10 1.95"}, "bader_charges_e": {"Al1": 2.39, "F2": -0.89, "C3": -0.71, "C10": -0.71}, "homo_lumo_gap_eV": {"r²SCAN+rVV10": 5.49, "HSE06-D3(BJ)": 6.07}, "positions_Å": "Al1 7.94 8.82 8.05; F2 7.64 7.51 7.08; C3 8.34 10.51 7.17; C4 8.61 11.69 8.12; H5 7.51 10.75 6.50; H6 9.19 10.36 6.50; H7 7.76 11.89 8.77; H8 8.83 12.61 7.57; H9 9.47 11.50 8.77; C10 7.86 8.53 9.97; C11 7.52 7.10 10.42; H12 7.14 9.24 10.40; H13 8.82 8.84 10.40; H14 8.25 6.38 10.05; H15 6.55 6.79 10.04; H16 7.50 7.01 11.51"}, {"state": "AlF₃", "formula": "AlF₃", "bonded_neighbours_Å": {"Al1": "F4 1.63, F3 1.63, F2 1.63"}, "bader_charges_e": {"Al1": 2.6, "F4": -0.87}}, {"state": "the surface without its Al atom and 3 F, with its other metal atoms free to change sites", "formula": "Al₃₁F₉₃", "other_starts_relaxed_by_dft_lie_higher_by_eV": [0.0, 0.1], "bonded_neighbours_Å": {"F88": "Al30 1.76, Al21 1.79", "F85": "Al16 1.80, Al30 1.84", "Al30": "F113 1.63, F88 1.76, F73 1.78, F85 1.84, F83 1.87", "F100": "Al24 1.64", "Al27": "F111 1.62, F108 1.68, F109 1.72, F107 1.72"}, "gap_eV": {"r²SCAN+rVV10": 6.77, "HSE06-D3(BJ)": 8.18}, "dipole_e_Å": 0.13}, {"state": "(AlF(C₂H₅)₂)₂", "formula": "Al₂C₈H₂₀F₂", "bonded_neighbours_Å": {"Al1": "F18 1.83, F2 1.83, C10 1.95, C3 1.95", "Al17": "F18 1.83, F2 1.83, C26 1.95, C19 1.95"}, "bader_charges_e": {"Al1": 2.44, "Al17": 2.44, "F18": -0.92, "C26": -0.69}}, {"state": "Zn(C₂H₅)₂", "formula": "ZnC₄H₁₀", "bonded_neighbours_Å": {"Zn1": "C2 1.93, C9 1.93"}, "bader_charges_e": {"Zn1": 0.78, "C9": -0.31}}, {"state": "ZnF(C₂H₅)", "formula": "ZnC₂H₅F", "bonded_neighbours_Å": {"Zn1": "F2 1.74, C3 1.90"}, "bader_charges_e": {"Zn1": 0.99, "F2": -0.72, "C3": -0.27}}]}, "run_times": ["r²SCAN+rVV10 relaxation in our DFT code, with the learned potential PET-MAD choosing the steps, 17 runs (124 to 140 atoms): 43 to 418 s each on 16 vCPUs (AMD EPYC, Intel Xeon).", "r²SCAN+rVV10 single point in our DFT code, with a search for lower electronic states, 17 runs (124 to 140 atoms): 50 to 152 s each on 16 vCPUs (AMD EPYC, Intel Xeon, Intel Xeon 6975P-C).", "search for low forms with the learned potential PET-MAD and D3(BJ), 7 runs (124 to 140 atoms): 1,421 to 3,736 s each on 16 vCPUs (AMD EPYC, Intel Xeon).", "search for low forms with the learned potential PET-MAD and D3(BJ) (128 atoms): 2,065 s on 32 vCPUs (Intel Xeon).", "rev-vdW-DF2 single point in our DFT code, with a search for lower electronic states, 5 runs (124 to 140 atoms): 34 to 104 s each on 16 vCPUs (AMD EPYC, Intel Xeon).", "RPBE single point in our DFT code, with a search for lower electronic states, 5 runs (124 to 140 atoms): 24 to 89 s each on 16 vCPUs (AMD EPYC, AMD EPYC 9755, Intel Xeon).", "HSE06-D3(BJ) single point in our DFT code, with a search for lower electronic states, 3 runs (124 to 128 atoms): 11 s each on one H200.", "ωB97M-V single point in our DFT code, with a search for lower electronic states, 3 runs (124 to 128 atoms): 23 to 42 s each on one H200.", "HSE06-D3(BJ) single point in our DFT code, with a search for lower electronic states (134 atoms): 15 s on one H100.", "ωB97M-V single point in our DFT code, with a search for lower electronic states (134 atoms): 37 s on one H100.", "HSE06-D3(BJ) single point in our DFT code, with a search for lower electronic states (140 atoms): 266 s on 16 vCPUs (Intel Xeon).", "ωB97M-V single point in our DFT code, with a search for lower electronic states (140 atoms): 1,028 s on 16 vCPUs (Intel Xeon).", "search for a molecule's low forms with the learned potential OrbMol-v2, 7 runs (2 to 31 atoms): 11 to 212 s each on 8 vCPUs (AMD EPYC, Intel Xeon).", "r²SCAN+rVV10 relaxation of a molecule in our DFT code, with the learned potential OrbMol-v2 choosing the steps, 7 runs (2 to 32 atoms): 12 to 97 s each on 16 vCPUs (AMD EPYC).", "r²SCAN+rVV10 single point of a molecule in our DFT code, with a search for lower electronic states, 6 runs (2 to 16 atoms): 29 to 80 s each on 8 vCPUs (AMD EPYC).", "rev-vdW-DF2 single point of a molecule in our DFT code, with a search for lower electronic states, 6 runs (2 to 16 atoms): 18 to 55 s each on 8 vCPUs (AMD EPYC).", "RPBE single point of a molecule in our DFT code, with a search for lower electronic states, 6 runs (2 to 16 atoms): 9 to 28 s each on 8 vCPUs (AMD EPYC).", "HSE06-D3(BJ) single point of a molecule in our DFT code, with a search for lower electronic states, 3 runs (2 to 8 atoms): 19 to 24 s each on 8 vCPUs (AMD EPYC).", "ωB97M-V single point of a molecule in our DFT code, with a search for lower electronic states, 3 runs (2 to 8 atoms): 63 to 66 s each on 8 vCPUs (AMD EPYC).", "HSE06-D3(BJ) single point of a molecule in our DFT code, with a search for lower electronic states, 3 runs (9 to 16 atoms): 10 to 19 s each on one H200.", "ωB97M-V single point of a molecule in our DFT code, with a search for lower electronic states, 3 runs (9 to 16 atoms): 15 to 24 s each on one H200.", "r²SCAN+rVV10 single point of a molecule in our DFT code, with a search for lower electronic states (32 atoms): 60 s on 16 vCPUs (AMD EPYC).", "rev-vdW-DF2 single point of a molecule in our DFT code, with a search for lower electronic states (32 atoms): 95 s on 16 vCPUs (Intel Xeon).", "RPBE single point of a molecule in our DFT code, with a search for lower electronic states (32 atoms): 47 s on 16 vCPUs (AMD EPYC 9755).", "HSE06-D3(BJ) single point of a molecule in our DFT code, with a search for lower electronic states (32 atoms): 167 s on 16 vCPUs (AMD EPYC 9755).", "ωB97M-V single point of a molecule in our DFT code, with a search for lower electronic states (32 atoms): 483 s on 16 vCPUs (AMD EPYC 9755).", "r²SCAN+rVV10 single point of the bulk crystal in our DFT code, with a search for lower electronic states (8 atoms): 4 s on 16 vCPUs (AMD EPYC).", "rev-vdW-DF2 single point of the bulk crystal in our DFT code, with a search for lower electronic states (8 atoms): 4 s on 16 vCPUs (AMD EPYC).", "RPBE single point of the bulk crystal in our DFT code, with a search for lower electronic states (8 atoms): 3 s on 16 vCPUs (AMD EPYC).", "HSE06-D3(BJ) single point of the bulk crystal in our DFT code, with a search for lower electronic states (8 atoms): 42 s on 16 vCPUs (AMD EPYC).", "ωB97M-V single point of the bulk crystal in our DFT code, with a search for lower electronic states (8 atoms): 23 s on one H200."]}